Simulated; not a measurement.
{"formula": "KV2O4(IO3)3", "space_group": "Ima2", "property": "relaxed structure and ground state", "method": {"name": "rev-vdW-DF2", "program": "VASP 6.6.1", "in_general": "The crystal is relaxed with density functional theory in VASP, a plane-wave PAW code, using rev-vdW-DF2, a nonlocal van der Waals functional, with spin. DFT starts from a learned potential's guess (PET-MAD or PET-OMat) where that lies near the starting structure, and from the starting structure too where the guess goes far. A few collinear magnetic orders are tried wherever a moment survives, and the relaxation keeps the starting symmetry unless such an order lowers it. All this is at 0 K, for perfectly ordered crystals, without zero-point energy, spin–orbit coupling or a Hubbard U. VASP gives the energies, forces and stresses, and our own optimiser moves the atoms and the cell, with the stress corrected for the finite cutoff."}, "structure": {"cell": {"a": 13.845, "b": 10.227, "c": 7.923}, "sites": [["K", "4b", 0.25, 0.1087, -0.0112], ["V", "8c", 0.1286, 0.0189, 0.4543], ["I", "4b", 0.25, 0.7247, 0.2138], ["I", "8c", 0.0091, 0.2499, 0.2176], ["O", "4a", 0, 0, 0.5056], ["O", "4b", 0.25, 0.5185, 0.8752], ["O", "4b", 0.25, 0.6543, 0.4246], ["O", "8c", 0.0361, 0.1553, 0.9046], ["O", "8c", 0.0998, 0.1116, 0.2492], ["O", "8c", 0.0986, 0.6565, 0.7901], ["O", "8c", 0.1488, 0.6175, 0.131], ["O", "8c", 0.1528, 0.1439, 0.5758]], "relaxed_in": "rev-vdW-DF2", "starting_structure": "a measured one from the Crystallography Open Database", "before_relaxation": {"space_group": "Ima2", "cell": {"a": 14.136, "b": 10.201, "c": 8.064}, "sites": [["K", "4b", 0.25, 0.1102, 0], ["V", "8c", 0.1285, 0.0163, 0.4576], ["I", "4b", 0.25, 0.7178, 0.2138], ["I", "8c", 0.0088, 0.2446, 0.2306], ["O", "4a", 0, 0, 0.5167], ["O", "4b", 0.25, 0.5158, 0.8722], ["O", "4b", 0.25, 0.6489, 0.4195], ["O", "8c", 0.0384, 0.1574, 0.9034], ["O", "8c", 0.0968, 0.111, 0.2551], ["O", "8c", 0.0973, 0.6564, 0.8021], ["O", "8c", 0.1522, 0.6196, 0.1287], ["O", "8c", 0.1542, 0.1411, 0.5747]]}}, "values": {"volume_Å3_per_atom": 14.76, "density_g_per_cm3": 4.32, "formation_energy_eV_per_atom": -1.301, "band_gap_eV": 1.48, "least_direct_gap_eV": 1.48, "magnetic_order": "none"}, "measured": ["Measured at an unlisted temperature: a = 14.136 Å, b = 10.201 Å and c = 8.064 Å (Sun et al., Journal of the American Chemical Society, 2011; COD 4105915). The relaxed volume is 3.5% smaller. In the measured cell, the relaxed fractional coordinates put every atom within 0.10 Å of its measured place. One I atom's 3 nearest O in the measured crystal lie at a mean of 1.83 Å, and in the relaxed one the same atoms lie at a mean of 1.87 Å. Either the calculation or the measurement may be at fault, since published coordinates are often much less sure than the cell."], "notes_on_the_results": {"notes": ["Relaxed KV₂O₄(IO₃)₃: space group Ima2, 38 atoms in the primitive cell, 14.76 Å³ per atom, 4.32 g/cm³", "Neighbours: K has 10 O at 2.74 to 3.56 Å [4 more O at 3.92 to 4.01 Å]. V has 6 O (1 at 1.64, 4 at 1.83 to 2.00 and 1 at 2.25 Å) [VO₆ octahedron, uneven bonds, angles 79 to 100°]. I1 has 5 O (1 at 1.82, 2 at 1.90 and 2 at 2.50 Å) [IO₃ trigonal pyramid]. I2 has 3 O (1 at 1.81, 1 at 1.86 and 1 at 1.91 Å) [IO₃ trigonal pyramid]. O1 has 2 V at 1.84 Å (154° apart). O2 has 2 V at 1.83 Å (133° apart) and 1 K at 3.33 Å. O3 has 1 I at 1.82 Å and 1 K at 2.74 Å. O4 has 1 I at 1.81 Å and 1 K at 3.07 Å. O5 has 1 I at 1.91 Å, 1 V at 1.92 Å (I–O–V 128°) and 1 K at 2.93 Å. O6 has 2 I at 1.86 and 2.50 Å and 1 V at 2.25 Å. O7 has 1 I at 1.90 Å and 1 V at 2.00 Å (I–O–V 139°). O8 has 1 V at 1.64 Å and 2 K at 2.95 and 3.56 Å. The shortest V–V distance is 3.36 Å.", "Formation energy: −1.301 eV per atom, from bcc K (space group Im-3m), bcc V (space group Im-3m), solid I₂ (space group Cmce) and O₂ molecules.", "Magnetism: no moments survive from a start with parallel spins.", "Band gap (rev-vdW-DF2): 1.48 eV, direct, at the zone-boundary point k = (1, 0, 0). Here k is in the reciprocal axes of the conventional cell."]}, "run_times": {"this_calculation": ["The learned potential PET-OMat, first guess at the structure, which DFT may not use (38 atoms): 9 s on 4 vCPUs (Intel Xeon).", "VASP, rev-vdW-DF2 single point, 2 runs (38 atoms): 6.9 min (16 k-points, spin-polarised, light settings) and 9.3 min (45 k-points) on 32 vCPUs (AMD EPYC).", "The learned potential PET-OMat, finite-difference Hessian to precondition DFT's relaxation (38 atoms): 12 s on 4 vCPUs (Intel Xeon).", "VASP, rev-vdW-DF2 relaxation (38 atoms, 16 k-points, 5 steps): 16 min on 32 vCPUs (AMD EPYC).", "VASP, rev-vdW-DF2 single point with band energies (38 atoms, 3×3×3 k-mesh, bands at 41 k-points): 26 min on 32 vCPUs (AMD EPYC).", "Together these used 31 vCPU-hours."]}}